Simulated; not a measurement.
{"formula": "La2FeRu3", "space_group": "R-3m", "property": "electric field gradients and quadrupole couplings", "method": {"name": "r²SCAN", "program": "dft", "known_error": "In our tests on 74 crystals, none a known magnet or with a U, 83 quadrupole couplings lay typically 10% from the measured ones, but small ones can be far off, and in four salts with nearly degenerate d orbitals Fe's Mössbauer splittings were mostly 1.6 to 3 times too large."}, "notes": ["The gradients are for atoms at rest. Vzz is the tensor's principal value of largest size. A coupling is the size of eQVzz/h, for the isotope's tabulated quadrupole moment Q (Stone, IAEA, INDC(NDS)-0833, 2021).", "The gradients are those of the magnetic state, whose order, uneven filling of the orbitals or slight distortion can give a site a gradient or an asymmetry that the structure's symmetry forbids. Where it makes a site's atoms differ, the largest is given. An NQR line leaves out the hyperfine field of that order, which would split it.", "The remaining notes are on the crystal's structure and ground state.", "r²SCAN puts the magnetic metals Cr, Fe and Co too low in energy beside many of their compounds, so one that has been made can seem unstable, most of all where that element is among its competing phases.", "r²SCAN can give a metal moments that are too large, or that the real one lacks, and can choose the wrong order."], "caution": "Some of these results are doubtful; see the notes after them.", "values": {"sites": {"La": {"Vzz_1e21_V_per_m2": 5.07, "asymmetry": 0.0, "Vzz_axis": "along c (towards a neighbouring La)", "isotope": "139La", "quadrupole_coupling_size_MHz": 25.2, "highest_NQR_line_MHz": 5.41}, "Fe": {"Vzz_1e21_V_per_m2": -6.01, "asymmetry": 0.0}, "Ru": {"Vzz_1e21_V_per_m2": -8.48, "asymmetry": 0.22, "isotope": "101Ru", "quadrupole_coupling_size_MHz": 94.3, "highest_NQR_line_MHz": 28.0}}}, "structure": {"cell": {"a": 5.58, "c": 12.442}, "sites": [["La", "6c", 0, 0, 0.3727], ["Fe", "3a", 0, 0, 0], ["Ru", "9d", 0.5, 0, 0.5]], "relaxed_in": "r²SCAN", "starting_structure": "a guess, made by putting other elements into another crystal's structure, and relaxing or resizing it with learned potentials"}, "ground_state": {"method": "r²SCAN", "program": "dft", "energy_above_hull_meV_per_atom": 63, "magnetic_order": "ferromagnetic"}, "notes_on_the_results": {"notes": ["At Fe and Ru, a coarser mesh of k-points may change the gradient by up to a quarter, or by 0.04 × 10²¹ V/m² where it is small."]}, "run_times": {"this_property": ["r²SCAN single point with electric field gradients, 2 runs (6 atoms, spin-polarised): 42 s (12×12×12 k-mesh) and 90 s (16×16×16 k-mesh) on 16 vCPUs (AMD EPYC)."]}}